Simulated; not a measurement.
{"formula": "Y6NiGa2", "space_group": "P-62m", "property": "Bader charges", "method": {"name": "r²SCAN, with Bader's analysis of the density", "program": "our DFT code", "known_error": "In our tests on over 100 crystals, our DFT code's and VASP's mean charges of an element differed by 0.01 e in the median, and by about 0.3 e at most, in perchlorates, where our DFT code's match a calculation with all the electrons."}, "notes": ["Sites are numbered by element in the order of the structure's list, and are given only where an element's atoms differ by 0.05 e or more.", "A Bader charge is not an oxidation state: in a salt it's usually smaller, and in an alloy it also counts how the atoms share the space.", "Our own script averages the atoms' charges, and gives any maximum of the density on a bond between two like atoms of a non-metal or metalloid to those atoms.", "Electrons between the atoms, as in an electride, count as an atom's unless the density has a maximum there.", "The remaining notes are on the crystal's structure and ground state.", "r²SCAN can give a metal moments that are too large, or that the real one lacks, and can choose the wrong order."], "values": {"mean_charges_e": {"Y": 1.19, "Ni": -2.72, "Ga": -2.21}, "charges_of_unlike_sites_e": {"Y1": 1.23, "Y2": 1.15}, "mean_basin_volumes_Å3": {"Y": 20.8, "Ni": 33.1, "Ga": 37.4}}, "structure": {"cell": {"a": 8.434, "c": 3.777}, "sites": [["Y", "3f", 0.4085, 0, 0], ["Y", "3g", 0.7563, 0, 0.5], ["Ni", "1a", 0, 0, 0], ["Ga", "2d", "1/3", "2/3", 0.5]], "relaxed_in": "r²SCAN", "starting_structure": "a calculated one from the Alexandria database"}, "ground_state": {"method": "r²SCAN", "program": "our DFT code", "energy_above_hull_meV_per_atom": 45, "magnetic_order": "ferromagnetic"}, "run_times": {"this_property": ["Our DFT code, r²SCAN single point with Bader charges (9 atoms, 468 k-points, spin-polarised): 2.6 min on 4 vCPUs (AMD EPYC)."]}}